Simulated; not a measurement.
{"series": "Binding of C₂H₈N₂, to give M(II) with 1 × ethylenediamine, at a net charge of +2", "what_changes": "the element M", "about": "These values are gathered from the members' own records, and the series may have further members that aren't given here. A pair of members is compared in the methods that have both. The methods disagree on it if two put it in opposite orders, each by more than any stated margin, and it's otherwise too close to tell if one is within that margin. Signs are counted likewise. A percentage is null where the mean size is within the margin. Agreement between methods doesn't show that they're right.", "quantities": [{"quantity": "log₁₀ K of binding, with 12 outer waters", "methods_and_checks": ["Single points in def2-TZVPD and SMD water, with any CCSD(T) in a local approximation (DLPNO) and near its basis limit, on B3LYP-D4's structures and vibrations of the lowest forms that a learned potential proposed, at 25 °C. Any CCSD(T) has ωB97M-V's outer waters. All methods share their arrangements, which scatter by about 6 kJ/mol a solute, so small differences between members may be chance. Against 553 binding constants that were measured, or follow from measured constants, ωB97M-V's values with 12 outer waters were 2.5 powers of ten off on average (50% of their mean size), with a mean error of +1.8. The other methods' average misses were: PBE0-D3(BJ) 3.3, r²SCAN-D4 2.9, CCSD(T) 2.5 (on 131). Between like-charged cases that differ only in the ion or the ligand, the 2741 changes were off by 67% of their measured mean size, and 92% of the 1754 of a power of ten or more had the right sign. Within one oxidation state, the 2708 changes were off by 67% of their measured mean size, and 92% of the 1736 of a power of ten or more had the right sign. The check of ωB97M-V, whose marks were 2 powers of ten, 50% and 85%, was missed."], "members": [{"member": "Mn", "note": "[Mn(H₂O)₆]²⁺ + C₂H₈N₂ ⇌ [Mn(C₂H₈N₂)(H₂O)₄]²⁺ + 2 H₂O. Its record lists a doubt.", "ωB97M-V": 6.8, "PBE0-D3(BJ)": 7.6, "r²SCAN-D4": 6.1}, {"member": "Fe", "note": "[Fe(H₂O)₆]²⁺ + C₂H₈N₂ ⇌ [Fe(C₂H₈N₂)(H₂O)₄]²⁺ + 2 H₂O. Its record lists a doubt.", "ωB97M-V": 8.3, "PBE0-D3(BJ)": 9.7, "r²SCAN-D4": 8.2}, {"member": "Co", "note": "[Co(H₂O)₆]²⁺ + C₂H₈N₂ ⇌ [Co(C₂H₈N₂)(H₂O)₄]²⁺ + 2 H₂O. Its record lists a doubt.", "ωB97M-V": 9.9, "PBE0-D3(BJ)": 11.7, "r²SCAN-D4": 10.0}, {"member": "Ni", "note": "[Ni(H₂O)₆]²⁺ + C₂H₈N₂ ⇌ [Ni(C₂H₈N₂)(H₂O)₄]²⁺ + 2 H₂O. Its record lists a doubt.", "ωB97M-V": 12.0, "PBE0-D3(BJ)": 13.2, "r²SCAN-D4": 11.8}, {"member": "Cu", "note": "[Cu(H₂O)₆]²⁺ + C₂H₈N₂ ⇌ [Cu(C₂H₈N₂)(H₂O)₃]²⁺ + 3 H₂O. Its record lists a doubt.", "ωB97M-V": 14.0, "PBE0-D3(BJ)": 17.1, "r²SCAN-D4": 15.4}, {"member": "Zn", "note": "[Zn(H₂O)₆]²⁺ + C₂H₈N₂ ⇌ [Zn(C₂H₈N₂)(H₂O)₄]²⁺ + 2 H₂O. Its record lists a doubt.", "ωB97M-V": 10.7, "PBE0-D3(BJ)": 11.4, "r²SCAN-D4": 9.8, "CCSD(T)": 11.3}, {"member": "Ru", "note": "[Ru(H₂O)₆]²⁺ + C₂H₈N₂ ⇌ [Ru(C₂H₈N₂)(H₂O)₄]²⁺ + 2 H₂O. Its record lists a doubt.", "ωB97M-V": 18.8, "PBE0-D3(BJ)": 21.0, "r²SCAN-D4": 19.6, "CCSD(T)": 20.7}, {"member": "Pd", "note": "[Pd(H₂O)₄]²⁺ + C₂H₈N₂ ⇌ [Pd(C₂H₈N₂)(H₂O)₂]²⁺ + 2 H₂O. Its record lists a doubt.", "ωB97M-V": 24.3, "PBE0-D3(BJ)": 25.4, "r²SCAN-D4": 23.7, "CCSD(T)": 27.2}, {"member": "Cd", "note": "[Cd(H₂O)₇]²⁺ + C₂H₈N₂ ⇌ [Cd(C₂H₈N₂)(H₂O)₄]²⁺ + 3 H₂O. Its record lists a doubt.", "ωB97M-V": 8.7, "PBE0-D3(BJ)": 11.5, "r²SCAN-D4": 7.9, "CCSD(T)": 9.9}, {"member": "Sn", "note": "[Sn(H₂O)₅]²⁺ + C₂H₈N₂ ⇌ [Sn(C₂H₉N₂)(OH)(H₂O)₂]²⁺ + 2 H₂O. Its record lists a doubt.", "ωB97M-V": 11.2, "PBE0-D3(BJ)": 11.7, "r²SCAN-D4": 11.0}, {"member": "Pt", "note": "[Pt(H₂O)₄]²⁺ + C₂H₈N₂ ⇌ [Pt(C₂H₈N₂)(H₂O)₂]²⁺ + 2 H₂O. Its record lists a doubt.", "ωB97M-V": 27.8, "PBE0-D3(BJ)": 29.9, "r²SCAN-D4": 27.7, "CCSD(T)": 31.1}, {"member": "Hg", "note": "[Hg(H₂O)₆]²⁺ + C₂H₈N₂ ⇌ [Hg(C₂H₈N₂)(H₂O)₄]²⁺ + 2 H₂O. Its record lists a doubt.", "ωB97M-V": 13.5, "PBE0-D3(BJ)": 14.3, "r²SCAN-D4": 12.6}], "agreement": {"margin": 0.5, "all methods": {"on_each_member's_sign": {"agree": 12, "disagree": 0}, "on_each_pair's_order": {"agree": 58, "disagree": 0, "too_close_to_tell": 8}}, "PBE0-D3(BJ) against ωB97M-V": {"on_each_member's_sign": {"agree": 12, "disagree": 0}, "on_each_pair's_order": {"agree": 58, "disagree": 0, "too_close_to_tell": 8}, "mean_difference": 1.54, "mean_absolute_difference_as_percent_of_the_mean_size": 11.1, "mean_absolute_difference_in_changes_between_members_as_percent_of_their_mean_size": 13.9}, "r²SCAN-D4 against ωB97M-V": {"on_each_member's_sign": {"agree": 12, "disagree": 0}, "on_each_pair's_order": {"agree": 62, "disagree": 0, "too_close_to_tell": 4}, "mean_difference": -0.183, "mean_absolute_difference_as_percent_of_the_mean_size": 4.1, "mean_absolute_difference_in_changes_between_members_as_percent_of_their_mean_size": 10.8}, "CCSD(T) against ωB97M-V": {"on_each_member's_sign": {"agree": 5, "disagree": 0}, "on_each_pair's_order": {"agree": 10, "disagree": 0}, "mean_difference": 1.98, "mean_absolute_difference_as_percent_of_the_mean_size": 11.0, "mean_absolute_difference_in_changes_between_members_as_percent_of_their_mean_size": 13.7}}}, {"quantity": "log₁₀ K of binding, with no outer waters", "methods_and_checks": ["Single points in def2-TZVPD and SMD water, with any CCSD(T) in a local approximation (DLPNO) and near its basis limit, on B3LYP-D4's structures and vibrations of the lowest forms that a learned potential proposed, at 25 °C. Each species' form was chosen by ωB97M-V, allowing for outer waters, and so needn't be its lowest without them, or in another method. Against 553 binding constants that were measured, or follow from measured constants, ωB97M-V's values with no outer waters were 9.3 powers of ten off on average (185% of their mean size), with a mean error of +9.3. The other methods' average misses were: PBE0-D3(BJ) 10.0, r²SCAN-D4 10.1, LC-ωPBE-D3(BJ) 10.4, CCSD(T) 9.1 (on 188). Between like-charged cases that differ only in the ion or the ligand, the 2741 changes were off by 121% of their measured mean size, and 93% of the 1754 of a power of ten or more had the right sign. Within one oxidation state, the 2708 changes were off by 120% of their measured mean size, and 93% of the 1736 of a power of ten or more had the right sign. The check of ωB97M-V, whose marks were 2 powers of ten, 50% and 85%, was missed."], "members": [{"member": "Mn", "note": "[Mn(H₂O)₆]²⁺ + C₂H₈N₂ ⇌ [Mn(C₂H₈N₂)(H₂O)₄]²⁺ + 2 H₂O. Its record lists a doubt.", "ωB97M-V": 8.7, "PBE0-D3(BJ)": 9.7, "r²SCAN-D4": 8.5, "LC-ωPBE-D3(BJ)": 10.9}, {"member": "Fe", "note": "[Fe(H₂O)₆]²⁺ + C₂H₈N₂ ⇌ [Fe(C₂H₈N₂)(H₂O)₄]²⁺ + 2 H₂O. Its record lists a doubt.", "ωB97M-V": 10.2, "PBE0-D3(BJ)": 11.4, "r²SCAN-D4": 10.5, "LC-ωPBE-D3(BJ)": 12.7}, {"member": "Co", "note": "[Co(H₂O)₆]²⁺ + C₂H₈N₂ ⇌ [Co(C₂H₈N₂)(H₂O)₄]²⁺ + 2 H₂O. Its record lists a doubt.", "ωB97M-V": 11.9, "PBE0-D3(BJ)": 13.0, "r²SCAN-D4": 12.1, "LC-ωPBE-D3(BJ)": 14.5}, {"member": "Ni", "note": "[Ni(H₂O)₆]²⁺ + C₂H₈N₂ ⇌ [Ni(C₂H₈N₂)(H₂O)₄]²⁺ + 2 H₂O. Its record lists a doubt.", "ωB97M-V": 13.7, "PBE0-D3(BJ)": 15.0, "r²SCAN-D4": 14.2, "LC-ωPBE-D3(BJ)": 16.8}, {"member": "Cu", "note": "[Cu(H₂O)₆]²⁺ + C₂H₈N₂ ⇌ [Cu(C₂H₈N₂)(H₂O)₃]²⁺ + 3 H₂O. Its record lists a doubt.", "ωB97M-V": 18.2, "PBE0-D3(BJ)": 20.2, "r²SCAN-D4": 19.8, "LC-ωPBE-D3(BJ)": 22.7}, {"member": "Zn", "note": "[Zn(H₂O)₆]²⁺ + C₂H₈N₂ ⇌ [Zn(C₂H₈N₂)(H₂O)₄]²⁺ + 2 H₂O. Its record lists a doubt.", "ωB97M-V": 11.3, "PBE0-D3(BJ)": 12.4, "r²SCAN-D4": 11.1, "LC-ωPBE-D3(BJ)": 13.6, "CCSD(T)": 11.9}, {"member": "Ru", "note": "[Ru(H₂O)₆]²⁺ + C₂H₈N₂ ⇌ [Ru(C₂H₈N₂)(H₂O)₄]²⁺ + 2 H₂O. Its record lists a doubt.", "ωB97M-V": 22.3, "PBE0-D3(BJ)": 25.1, "r²SCAN-D4": 24.4, "LC-ωPBE-D3(BJ)": 25.0, "CCSD(T)": 24.2}, {"member": "Pd", "note": "[Pd(H₂O)₄]²⁺ + C₂H₈N₂ ⇌ [Pd(C₂H₈N₂)(H₂O)₂]²⁺ + 2 H₂O. Its record lists a doubt.", "ωB97M-V": 31.7, "PBE0-D3(BJ)": 34.1, "r²SCAN-D4": 33.4, "LC-ωPBE-D3(BJ)": 34.2, "CCSD(T)": 34.7}, {"member": "Cd", "note": "[Cd(H₂O)₇]²⁺ + C₂H₈N₂ ⇌ [Cd(C₂H₈N₂)(H₂O)₄]²⁺ + 3 H₂O. Its record lists a doubt.", "ωB97M-V": 11.8, "PBE0-D3(BJ)": 14.0, "r²SCAN-D4": 11.2, "LC-ωPBE-D3(BJ)": 15.0, "CCSD(T)": 13.1}, {"member": "Sn", "note": "[Sn(H₂O)₅]²⁺ + C₂H₈N₂ ⇌ [Sn(C₂H₉N₂)(OH)(H₂O)₃]²⁺ + H₂O. Its record lists a doubt.", "ωB97M-V": 11.2, "PBE0-D3(BJ)": 13.0, "r²SCAN-D4": 12.7, "LC-ωPBE-D3(BJ)": 13.5, "CCSD(T)": 12.6}, {"member": "Pt", "note": "[Pt(H₂O)₄]²⁺ + C₂H₈N₂ ⇌ [Pt(C₂H₈N₂)(H₂O)₂]²⁺ + 2 H₂O. Its record lists a doubt.", "ωB97M-V": 35.6, "PBE0-D3(BJ)": 38.2, "r²SCAN-D4": 37.3, "LC-ωPBE-D3(BJ)": 38.0, "CCSD(T)": 38.9}, {"member": "Hg", "note": "[Hg(H₂O)₆]²⁺ + C₂H₈N₂ ⇌ [Hg(C₂H₈N₂)(H₂O)₃]²⁺ + 3 H₂O. Its record lists a doubt.", "ωB97M-V": 17.2, "PBE0-D3(BJ)": 19.4, "r²SCAN-D4": 17.2, "LC-ωPBE-D3(BJ)": 20.1, "CCSD(T)": 20.0}], "agreement": {"margin": 0.5, "all methods": {"on_each_member's_sign": {"agree": 12, "disagree": 0}, "on_each_pair's_order": {"agree": 61, "disagree": 3, "too_close_to_tell": 2}}, "PBE0-D3(BJ) against ωB97M-V": {"on_each_member's_sign": {"agree": 12, "disagree": 0}, "on_each_pair's_order": {"agree": 62, "disagree": 0, "too_close_to_tell": 4}, "mean_difference": 1.81, "mean_absolute_difference_as_percent_of_the_mean_size": 10.6, "mean_absolute_difference_in_changes_between_members_as_percent_of_their_mean_size": 8.1}, "r²SCAN-D4 against ωB97M-V": {"on_each_member's_sign": {"agree": 12, "disagree": 0}, "on_each_pair's_order": {"agree": 61, "disagree": 2, "too_close_to_tell": 3}, "mean_difference": 0.717, "mean_absolute_difference_as_percent_of_the_mean_size": 5.2, "mean_absolute_difference_in_changes_between_members_as_percent_of_their_mean_size": 11.7}, "LC-ωPBE-D3(BJ) against ωB97M-V": {"on_each_member's_sign": {"agree": 12, "disagree": 0}, "on_each_pair's_order": {"agree": 63, "disagree": 0, "too_close_to_tell": 3}, "mean_difference": 2.77, "mean_absolute_difference_as_percent_of_the_mean_size": 16.3, "mean_absolute_difference_in_changes_between_members_as_percent_of_their_mean_size": 6.8}, "CCSD(T) against ωB97M-V": {"on_each_member's_sign": {"agree": 7, "disagree": 0}, "on_each_pair's_order": {"agree": 18, "disagree": 0, "too_close_to_tell": 3}, "mean_difference": 2.04, "mean_absolute_difference_as_percent_of_the_mean_size": 10.1, "mean_absolute_difference_in_changes_between_members_as_percent_of_their_mean_size": 10.4}}}, {"quantity": "the product's shortest bond from the centre to that ligand, in Å", "methods_and_checks": ["B3LYP-D4 in C-PCM water, with no outer waters. Each species' form was chosen by ωB97M-V, allowing for outer waters, and so needn't be its lowest without them, or in another method."], "members": [{"member": "Mn", "note": "In [Mn(C₂H₈N₂)(H₂O)₄]²⁺.", "B3LYP-D4": 2.249}, {"member": "Fe", "note": "In [Fe(C₂H₈N₂)(H₂O)₄]²⁺.", "B3LYP-D4": 2.182}, {"member": "Co", "note": "In [Co(C₂H₈N₂)(H₂O)₄]²⁺.", "B3LYP-D4": 2.136}, {"member": "Ni", "note": "In [Ni(C₂H₈N₂)(H₂O)₄]²⁺.", "B3LYP-D4": 2.083}, {"member": "Cu", "note": "In [Cu(C₂H₈N₂)(H₂O)₃]²⁺.", "B3LYP-D4": 2.013}, {"member": "Zn", "note": "In [Zn(C₂H₈N₂)(H₂O)₄]²⁺.", "B3LYP-D4": 2.125}, {"member": "Ru", "note": "In [Ru(C₂H₈N₂)(H₂O)₄]²⁺.", "B3LYP-D4": 2.095}, {"member": "Pd", "note": "In [Pd(C₂H₈N₂)(H₂O)₂]²⁺.", "B3LYP-D4": 2.024}, {"member": "Cd", "note": "In [Cd(C₂H₈N₂)(H₂O)₄]²⁺.", "B3LYP-D4": 2.328}, {"member": "Sn", "note": "In [Sn(C₂H₉N₂)(OH)(H₂O)₃]²⁺.", "B3LYP-D4": 2.408}, {"member": "Pt", "note": "In [Pt(C₂H₈N₂)(H₂O)₂]²⁺.", "B3LYP-D4": 2.028}, {"member": "Hg", "note": "In [Hg(C₂H₈N₂)(H₂O)₃]²⁺.", "B3LYP-D4": 2.302}]}]}